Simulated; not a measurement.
{"material": "Im-3m Cr(111) on P-3m1 SrZn₂As₂(0001)", "family": "metals on semiconductors and insulators", "design": {"substrate": "SrZn2As2", "film": "Cr", "fit": 1}, "method": "One abrupt interface between two stoichiometric slabs in vacuum, at 0 K, with the film strained to the substrate. Indices are on the axes of each space group's standard setting. Each crystal was relaxed beforehand in r²SCAN+rVV10 in VASP. The learned potential PET-MAD ranked its faces and endings, and with D3 chose the arrangement, and but for magnetic metals and some other magnets set the film's thinning and inner displacements and each slab's far face, which DFT holds as they are. r²SCAN+rVV10 in our DFT code (PAW, 480 eV, dipole correction) relaxed up to 6 Å on each side of the interface, and the same atoms of each slab alone, for up to three pairs of endings. The values are those of the pair with the highest work of separation less the cost of its two cuts, which is the potential's less what the bare slabs gain in DFT. Band edges are those of the unstrained bulk crystals in HSE06, plus any spin–orbit shift from r²SCAN in VASP, lined up by the atoms' potentials in each slab's middle, and followed to the interface along any field there.", "check_against_measurements": {"summary": "The barriers were compared with published measurements on 249 pairs, whatever face was measured and with a pair's two barriers related by its measured gap, and were 0.45 eV off for electrons and 0.53 for holes (root mean square), with the largest misses on wide gaps. Their differences between two substrates under one metal beat predicting none, though for electrons only narrowly without the gaps of over 5 eV, but those between two metals on one substrate didn't: they were 0.44 eV off against 0.38, though 70% of those measured at 0.2 eV or more had the right sign. The works were compared with those of 62 pairs, mostly from liquid drops on ceramics or glass and then raised by 28% (the median by which the solid metals' calculated surface energies exceed their liquids' measured surface tensions), and were 0.76 J/m² too high on average, most of all on nitrides, SiC and diamond, and their differences were worse than predicting none (1.04 against 0.54 J/m²). The dipole is unchecked. Where two metals' barriers were calculated to differ by 0.65 eV or more, the measured difference was typically a third of that, so a ranking of metals is the calculation's, and may not hold in real contacts. The 25 electron barriers that were calculated at 0.6 eV or less, with 1.5 eV or more for holes, were 0.5 eV too low on average. About a fifth of the library was added after this comparison: most of its magnets, ordered alloys and semimetals, every crystal of over 24 atoms, and those with Pr, Nd or a noble gas. Eleven electron barriers with those metals, seven of them Cr's, were then 0.77 eV off, or 0.43 without Cr on BN, which was 2.2 eV too low. Three more were stopped unfinished.", "properties": {"electron barrier": {"bar": "missed, with an error in a change of substrate of 0.63 eV, against a bar of 0.40 and 1.31 for predicting no change", "least_change_taken_as_resolved": "0.65 eV"}, "hole barrier": {"bar": "missed, with an error in a change of substrate of 0.80 eV, against a bar of 0.40 and 1.71 for predicting no change", "least_change_taken_as_resolved": "0.8 eV"}}, "failed": {"a barrier's change between two metals on one substrate": "an error of 0.44 eV, against a bar of 0.40 and 0.38 for predicting no change", "work of separation": "an error in a change of 1.04 J/m², against a bar of 0.45 and 0.54 for predicting no change"}}, "known_limit": "Against measurements of liquid metals on crystals with a gap, this method's works of separation did worse than predicting no change. They are those of ideal, clean faces, and can be many times the measured ones, above all on diamond, SiC and nitrides.", "warnings": ["r²SCAN makes chromium's moments several times too large, and its real order is a spin-density wave, so these values needn't be real chromium's.", "Chromium's calculated lattice constant is 2.3% over the measured one, so the strains aren't real chromium's.", "Nothing tests how far the two crystals would react in time, or whether this interface could be grown. Other faces, endings or oxygen contents can give very different values."], "substrate": {"formula": "SrZn2As2", "space_group": "P-3m1", "lattice_lengths_A": [4.202, 4.202, 7.247], "face": "(0001)", "cells_in_the_ending": 1, "outer_planes_before_relaxing": "Zn, As at 0.7 Å, Sr at 2.7 Å", "on_the_relaxed_bare_face": "each element's outermost atom lies at a depth of 0.0 Å for Zn, 0.3 Å for As and 2.5 Å for Sr", "hse06_gap_eV": 1.09, "r2scan_rvv10_gap_without_spin_orbit_coupling_eV": 0.73, "spin_orbit_coupling_included": true, "bare_ionisation_energy_eV": 4.71, "bare_electron_affinity_eV": 3.62}, "film": {"formula": "Cr", "space_group": "Im-3m", "lattice_lengths_A": [2.951, 2.951, 2.951], "face": "(111)", "cells_in_the_ending": 1, "outer_planes_before_relaxing": "Cr, Cr at 0.9 Å, Cr at 1.7 Å, Cr at 2.6 Å", "space_group_note": "The group is that without the spins. The cell was relaxed in a magnetic order of lower symmetry.", "note": "The lattice lengths are the unstrained crystal's, and the bare levels the strained film's.", "bare_work_function_eV": 3.79}, "fit": "1 cell of Cr(111) on 1 of SrZn₂As₂(0001), with [1-10] along [11-20], in 15.3 Å² and 34 atoms; the film is strained by +0.7% and +0.7% in the plane and −0.8% along its normal", "values": {"electron_barrier_eV": 0.36, "hole_barrier_eV": 0.73, "work_of_separation_J_per_m2": 2.67, "shortest_distance_across_A": 2.61, "interface_dipole_eV": -0.19}, "standard_errors": {}, "definitions": {"electron_barrier_eV": "The substrate's conduction edge less the Fermi level.", "hole_barrier_eV": "The Fermi level less the substrate's valence edge.", "work_of_separation_J_per_m2": "The energy to part the interface into two relaxed slabs, with the film still strained.", "shortest_distance_across_A": "The shortest distance between an atom of the substrate and one of the film.", "interface_dipole_eV": "How far joining raises the film's levels against the substrate's, from where a common vacuum level puts them."}, "search": ["the learned potential PET-MAD, with D3's dispersion, relaxed 32 placings, and has a work of separation of 3.85 J/m² for this one", "SrZn₂As₂ ends, before relaxing and in one cell of its face, in Zn, As at 0.7 Å, Sr at 2.7 Å", "Cr ends, before relaxing and in one cell of its face, in Cr, Cr at 0.9 Å, Cr at 1.7 Å, Cr at 2.6 Å", "the potential has no spin, and was given V in place of Cr", "in the search, magnetic Cr kept its bulk's structure throughout"], "other_endings": [], "bonding": "shortest distance across 2.61 Å (Cr–Zn, the film's atom first); contacts within 1.17 times their covalent radii and 0.7 Å of both atoms' shortest: Cr–Zn 45.8 per nm² at 2.61–3.01 Å, Cr–As 6.5 per nm² at 2.63 Å", "magnetism": ["bulk Cr is antiferromagnetic, with 2.7 µB on Cr, which came lowest from 3 collinear starts in VASP's r²SCAN before it was relaxed, by 293 meV for each magnetic atom; longer and non-collinear orders weren't tried, and the real crystal's may differ", "in our DFT code's spheres, which differ from VASP's, its magnetic atoms nearest the interface have 2.6 to 3.0 µB on Cr, against 3.0 to 3.2 µB on Cr at the bare face; inside the slab they have 2.5 µB on Cr", "Cr's cells are counted as magnetic ones, and its slab's moments needn't cancel", "with spins started as in the bulk, the joined cell has 0.4 µB, and its parts −0.9"], "moments_of_the_structures_atoms_bohr_magnetons": [0.0, 0.0, 0.0, 0.0, 0.0, 0.0, 0.0, 0.0, 0.0, 0.0, 0.0, 0.0, 0.0, 0.0, 0.0, 0.0, 0.01, 0.01, -0.0, 0.04, -3.31, 3.03, -2.61, 2.61, -2.5, 2.52, -2.51, 2.52, -2.49, 2.51, -2.49, 2.55, -2.64, 3.03], "structure": {"cell_A": [[4.202, 0.0, 0.0], [-2.101, 3.639, 0.0], [0.0, 0.0, 53.76]], "symbols": "Zn As Sr As Zn Zn As Sr As Zn Zn As Sr As Zn Zn As Sr As Zn Cr Cr Cr Cr Cr Cr Cr Cr Cr Cr Cr Cr Cr Cr", "substrate_atoms": 20, "positions_from_the_learned_potential_A": [[2.1, 1.21, 7.41], [-0.0, 2.43, 7.76], [0.0, 0.0, 9.87], [2.1, 1.21, 11.84], [-0.0, 2.43, 12.56], [2.1, 1.21, 14.43], [-0.0, 2.43, 15.15], [0.0, 0.0, 17.11], [2.1, 1.21, 19.08], [-0.0, 2.43, 19.8], [2.1, 1.21, 21.67], [-0.0, 2.43, 22.39], [0.0, 0.0, 24.36], [2.1, 1.21, 26.33], [-0.0, 2.43, 27.05], [2.1, 1.21, 28.92], [-0.0, 2.43, 29.65], [4.2, 0.0, 31.56], [2.1, 1.22, 33.61], [-0.0, 2.43, 34.53], [2.1, 1.22, 46.35], [4.2, 0.0, 45.5], [-0.0, 2.43, 44.66], [2.1, 1.22, 43.81], [4.2, 0.0, 42.97], [-0.0, 2.43, 42.12], [2.1, 1.22, 41.28], [4.2, 0.0, 40.43], [-0.0, 2.43, 39.59], [2.1, 1.22, 38.74], [4.2, 0.0, 37.9], [-0.0, 2.43, 37.05], [2.1, 1.22, 36.2], [4.2, 0.0, 35.36]], "relaxed_positions_A": [[2.1, 1.21, 7.41], [-0.0, 2.43, 7.76], [0.0, 0.0, 9.87], [2.1, 1.21, 11.84], [0.0, 2.43, 12.56], [2.1, 1.21, 14.43], [0.0, 2.43, 15.15], [0.0, 0.0, 17.11], [2.1, 1.21, 19.08], [0.0, 2.43, 19.8], [2.1, 1.21, 21.67], [0.0, 2.43, 22.39], [0.0, 0.0, 24.36], [2.1, 1.21, 26.33], [0.0, 2.43, 27.05], [2.1, 1.21, 28.92], [-0.0, 2.43, 29.63], [4.2, 0.01, 31.58], [2.09, 1.23, 33.58], [-0.0, 2.43, 34.43], [2.1, 1.21, 46.38], [4.2, 0.0, 45.53], [-0.0, 2.43, 44.69], [2.1, 1.21, 43.84], [4.2, 0.0, 43.0], [-0.0, 2.43, 42.15], [2.1, 1.21, 41.31], [4.2, 0.0, 40.46], [-0.0, 2.43, 39.6], [2.1, 1.21, 38.76], [4.2, 0.0, 37.9], [-0.0, 2.43, 37.08], [2.1, 1.21, 36.2], [4.2, 0.0, 35.41]], "largest_force_eV_per_A": 0.05}, "run_times": ["structure search with the learned potential PET-MAD and D3 (34 atoms): 58 s on 16 vCPUs (Intel Xeon).", "r²SCAN+rVV10 potentials and edges of a bulk crystal in our DFT code (5 atoms): 5 s on 16 vCPUs (AMD EPYC).", "HSE06 band edges of a bulk crystal in our DFT code (5 atoms): 7 s on 16 vCPUs (AMD EPYC).", "r²SCAN+rVV10 relaxation of a slab in our DFT code, 3 runs (14 to 34 atoms): 21 to 226 s each on 16 vCPUs (AMD EPYC, Intel Xeon).", "r²SCAN+rVV10 single point of a slab in our DFT code, 3 runs (14 to 34 atoms): 49 to 213 s each on 16 vCPUs (Intel Xeon)."]}